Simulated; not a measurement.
{"formula": "Pd4In3Sn", "space_group": "Im-3m", "property": "optical response and colour of a metal", "method": {"name": "r²SCAN", "program": "dft", "known_error": "In our tests on 21 metals, its reflectance near 633 nm missed the measured one by 4 percentage points in the median, but by 19 to 28 in copper, TiN and AuAl₂, and in an earlier test by 38 in VN."}, "notes": ["The spectrum is that of independent particles, without local fields or spin–orbit coupling. The free electrons' damping isn't calculated, but taken as 0.1 eV. The transitions between bands are smeared by 0.1 eV, and their lifetimes, which would smooth peaks and dips, are left out.", "A reflectance is a flat surface's at normal incidence, and the colour is that of its mirror reflection in daylight. They and ε are means over polarisations. The film is free-standing and has that mean ε, and the sunlight is AM1.5G. The sphere is far smaller than the wavelength, and a value for a range is a mean over photon energy.", "The lowest plasmon is taken as the first energy at which ε₁ rises through zero with an ε₂ under 2, or under 5 if that zero is sharp. The strongest peak of energy loss can lie far higher. Over 8 eV ε₁ often grazes zero, so the plasmon can be many eV wide, and another zero could have counted. Its energy hasn't been tested against measurement."], "structure": {"cell": {"a": 6.564}, "sites": [["Pd", "8c", 0.25, 0.25, 0.25], ["In", "6b", 0, 0.5, 0.5], ["Sn", "2a", 0, 0, 0]], "relaxed_in": "r²SCAN", "starting_structure": "a calculated one from the Alexandria database"}, "values": {"unscreened_plasma_energy_of_free_electrons_eV": 6.59, "lowest_plasmon_eV": 11.57, "interband_onset_eV": null, "reflectance_percent": {"450 nm": 44, "550 nm": 63, "633 nm": 65, "650 nm": 66}, "permittivity_at_633_nm": {"ε1": -10, "ε2": 14}, "interband_ε2": {"0.5 eV": 52, "0.75 eV": 22, "1 eV": 19, "1.25 eV": 22, "1.5 eV": 15, "2 eV": 13, "3 eV": 8.8, "5 eV": 8.2}, "plasmonic_quality_−ε1/ε2_at_633_nm": 0.71, "colour_CIELAB": {"L*": 83, "a*": -2, "b*": 16, "C*": 16}, "sunlight_absorbed_by_an_opaque_piece_percent": 31, "daylight_through_a_10_nm_film_percent": 36, "absorption_of_a_small_sphere_in_water_um2_per_um3": {"400 to 700 nm": 26, "700 to 1350 nm": 4.7}, "mean_interband_ε2_from_800_to_2500_nm": 22}, "ground_state": {"method": "r²SCAN", "program": "dft", "energy_above_hull_meV_per_atom": 49, "magnetic_order": "none"}, "notes_on_the_results": {"notes": ["The mean ε₁ first rises through zero at 3.70 eV, but with an ε₂ of 6.7 that is too damped to count as a plasmon. The lowest zero that is sharp, or has little loss, is the plasmon at 11.57 eV.", "Up to 8 eV, the mean ε₂ of the transitions between bands has a local peak of 9.0 at 5.7 eV. It is already over 1 at 0.3 eV, the lowest energy that is looked at, so no onset is given. A clear window, in which it stays under 1 just above the plasmon, is looked for only where the plasmon lies under 5 eV.", "Between 0.5 and 5 eV, a small sphere of it in water absorbs with its most prominent peak at 3.58 eV, where its cross-section for each volume is 47 μm² per μm³ and ε is −0.59 + 6.8i. The sphere's plasmon needs ε₁ near −3.5 and a small ε₂."]}, "run_times": {"this_property": ["r²SCAN single point with independent-particle optics (8 atoms, 8×8×8 k-mesh, 126 bands, k·p interpolation between the k-points): 37 s on 4 vCPUs (AMD EPYC)."]}}